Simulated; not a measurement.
{"formula": "SnGe4Te5", "space_group": "Immm", "property": "Mössbauer parameters", "of": {"nucleus": "119Sn"}, "method": {"name": "r²SCAN+rVV10", "program": "dft", "known_error": "In our tests its isomer shifts missed 27 measured ones by 0.12 mm/s on average, and its splittings were typically a quarter off, and too large for tin(II)."}, "notes": ["The parameters are for atoms at rest. Velocities are for the γ ray of 23.87 keV. The splitting has the sign of eQVzz, for the excited level's tabulated quadrupole moment Q of −132 mb (Stone, IAEA, INDC(NDS)-0833, 2021).", "The isomer shift is against CaSnO₃ or SnO₂, from the density at the nucleus by a straight line that is fitted to the measured shifts of 27 sites. How well it ranks similar crystals hasn't been tested.", "Spin–orbit coupling is left out, which can move the gradients at and beside Sn and Te. In our tests it moved some heavy elements' by next to nothing, and Bi's in Bi₂Se₃ by over half."], "caution": "The crystal's structure or ground state is in some doubt; see the notes after the results.", "values": {"sites": {"Sn": {"isomer_shift_mm_per_s": 3.35, "quadrupole_splitting_mm_per_s": 0.34, "Vzz_1e21_V_per_m2": -4.11, "asymmetry": 0.09, "Vzz_axis": "along b (towards a neighbouring Te)"}}}, "structure": {"cell": {"a": 4.251, "b": 6.021, "c": 21.315}, "sites": [["Sn", "2a", 0, 0, 0], ["Ge", "4i", 0, 0, 0.2018], ["Ge", "4i", 0, 0, 0.3983], ["Te", "2d", 0.5, 0, 0.5], ["Te", "4j", 0.5, 0, 0.1064], ["Te", "4j", 0.5, 0, 0.3014]], "relaxed_in": "r²SCAN+rVV10", "starting_structure": "a calculated one from the Alexandria database"}, "ground_state": {"method": "r²SCAN+rVV10", "program": "dft", "energy_above_hull_meV_per_atom": 51, "magnetic_order": "none"}, "notes_on_the_results": {"notes": ["By Löwdin's projections, Sn's valence shell holds 1.83 s and 2.04 p electrons, of which the p orbital along the axis of Vzz holds 0.70 electrons, and the two across it 0.67 each on average. These counts move charge from anions to cations, so they compare only between sites with like neighbours, and to about 0.03 electron. In our tests an imbalance of under 0.2 electron followed the gradient poorly. In a few test crystals an s electron was worth about +3.6 mm/s of shift, and a p electron −0.4.", "The remaining notes are on the crystal's structure and ground state.", "The ground state's bands, in r²SCAN+rVV10, touch or overlap only slightly, and that functional can close a real gap."]}, "run_times": {"this_property": ["r²SCAN+rVV10 single point with electric field gradients (10 atoms, 200 k-points): 27 s on 4 vCPUs (AMD EPYC).", "r²SCAN+rVV10 single point (10 atoms, 200 k-points): 34 s on 4 vCPUs (AMD EPYC).", "Together these used 4.1 vCPU-minutes."]}}